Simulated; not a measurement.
{"formula": "Cs3Hg2Cl2F5", "space_group": "I4/mmm", "property": "refractive index and optical absorption", "method": {"name": "r²SCAN+rVV10 by independent particles, moved to HSE06's gap, without excitons, local fields, phonons or spin–orbit coupling", "program": "dft", "known_error": "In our tests on 54 crystals with direct gaps over 1.2 eV, it missed the refractive index measured below the gap by 3% on average, while Abbe numbers were about a quarter too high, and absorption near the edge was often only half the measured."}, "notes": ["If p, d or f levels of Hg form a band edge, spin–orbit coupling mixes them, which can brighten a weak or forbidden transition, though not one that parity forbids, and can shrink the spread between polarisations.", "The onsets share the error of HSE06's gap. In our tests on 150 semiconductors to which it gave 1 to 4 eV, HSE06 missed the measured gap by 0.3 eV on average, and was up to about 1 eV too narrow in ionic ones.", "The remaining notes are on the crystal's structure and ground state.", "The gap of a halide in r²SCAN+rVV10 is typically 25 to 35% too narrow, by our tests."], "caution": "Some of these results are doubtful; see the notes after them.", "structure": {"cell": {"a": 4.745, "c": 24.564}, "sites": [["Cs", "2a", 0, 0, 0], ["Cs", "4e", 0, 0, 0.1648], ["Hg", "4e", 0, 0, 0.4094], ["Cl", "4e", 0, 0, 0.3069], ["F", "2b", 0, 0, 0.5], ["F", "8g", 0, 0.5, 0.0851]], "relaxed_in": "r²SCAN+rVV10", "starting_structure": "a calculated one from the Alexandria database"}, "values": {"refractive_index_at_long_wavelengths": 1.71, "electronic_permittivity": 2.94, "refractive_index_at_589_nm": 1.74, "refractive_index_at_589_nm_by_polarisation": {"across c": 1.72, "along c": 1.8}, "birefringence_at_long_wavelengths": 0.072, "birefringence_at_589_nm": 0.079, "abbe_number": 33, "onset_of_direct_absorption_at_1_per_μm_eV": 4.37, "onset_above_band_gap_eV": 1.34, "onset_of_direct_absorption_at_10_per_μm_eV": 4.77, "direct_absorption_at_589_nm_per_μm": 0, "efficiency_of_an_ideal_solar_cell_0.5_μm_thick_by_direct_absorption_percent": 0.0}, "ground_state": {"method": "r²SCAN+rVV10", "program": "dft", "energy_above_hull_meV_per_atom": 4, "magnetic_order": "none"}, "notes_on_the_results": {"notes": ["Every transition is moved up by 1.01 eV, which makes the least direct gap 4.03 eV, as in HSE06. The band gap in HSE06 is 3.03 eV, and without phonons nothing is absorbed between the two.", "The transition across r²SCAN+rVV10's least direct gap, at Γ, is weak: its Kane energy 2|p|²/m is 0.37 eV, as a mean over polarisations (0.55 across c and 0.00 along c). That is summed over the 2 transitions within about 0.03 eV of the lowest. The first transition at that point whose mean Kane energy is 1 eV or more lies 0.45 eV higher.", "Direct absorption that is under 1 per μm, but can still matter in a thick piece, begins at the least direct gap of 4.03 eV.", "Some polarisation reaches 1 per μm at 4.28 eV, and at 4.38 eV all of them do, a spread of 0.10 eV. By axis, it is first reached at 4.28 eV across c and 4.38 eV along c.", "Up to 11 eV, the mean ε₂, smoothed by 0.1 eV, has peaks of 2.4 at 6.1 eV, 1.0 at 7.7 eV and 1.9 at 9.2 eV.", "Sunlight (AM1.5G) offers 1.7 mA/cm² above the band gap of 3.03 eV, of which a film 500 nm thick on a mirror, with no reflection at its front, absorbs 0.0 by direct transitions. With only the radiative loss of a perfect absorber with that gap, a film's efficiency would be 0.0%. With so indirect a gap a real film also absorbs with a phonon's help, as silicon does, and could be far more efficient.", "Spin–orbit coupling, which is left out, narrows the least direct gap by 0.09 eV, and may move the onsets by as much."]}, "run_times": {"this_property": ["HSE06 single point with band energies (12 atoms, 49 k-points, bands at 5 k-points): 18 s on 16 vCPUs (AMD EPYC).", "r²SCAN+rVV10 single point with independent-particle optics (12 atoms, 72 k-points, 110 bands, k·p interpolation between the k-points): 54 s on 4 vCPUs (Intel Xeon).", "r²SCAN+rVV10 single point with independent-particle optics (12 atoms, 72 k-points, 1 k-point for the optics, 24 empty bands): 45 s on 4 vCPUs (Intel Xeon).", "Together these used 11 vCPU-minutes."]}}